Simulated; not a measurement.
{"material": "amorphous Ba₂Nb₂O₇ on GaN", "family": "amorphous insulators on GaN and silicon carbide", "design": {"channel": "GaN", "host": "Ba", "guest": "Nb", "share": 0.5, "nitrogen": 0}, "what": "one cell of amorphous Ba₂Nb₂O₇", "formula": "Ba18Nb18O63", "method": "Quenched from the melt with the learned potential PET-MAD, which also gave the vibrations, and relaxed with its cell in r²SCAN (our DFT code). The gap with vibrations is from one snapshot, so its difference from the gap at rest is noisy. A gap is at Γ. It passes over one filled level for every 20 anions, and up to as many empty ones that are spread over fewer than ten atoms. The number of empty levels that are passed over is 3 in r²SCAN, 3 in HSE06, and in dielectric-dependent PBE0 3 at rest and 2 in the snapshot. So those four gaps may not all end on the same level. With 2 empty levels passed over in each, and the same filled ones, the gaps would be 4.09, 5.15, 6.46 and 5.77 eV. Our DFT code is version 0.2.0, and VASP is version 6.6.1, in our patched build r10. PET-MAD gives forces in two ways, as the gradient of its energy and by a quicker direct prediction, which needn't agree with it. This cell was quenched with the gradient, and the glasses in the method's own check against measurements with the direct forces. The optical permittivity is from r²SCAN in VASP.", "check_against_measurements": {"summary": "Barriers for holes were compared with 18 photoemission values from three groups, mostly of simple oxides on GaN. A change of insulator within one group's values was 0.63 eV off, against 1.03 eV for predicting no change, but among the metal oxides alone it was hardly better than predicting no change. Barriers for electrons failed the same check (1.6 eV off, no better than no change), and oxynitrides, the interface's own dipole and the other properties are unchecked.", "properties": {"barrier for holes": {"bar": "missed, with an error in a change of 0.63 eV, where 0.5 was allowed and predicting no change gives 1.03", "least_change_taken_as_resolved": "0.65 eV"}}, "failed": {"barrier for electrons": "an error in a change of 1.63 eV, against a bar of 0.50 and 1.60 for predicting no change"}}, "known_limit": "Against 12 measured cases on GaN and SiC, ten of this method's conduction edges were within about 0.8 eV, as often high as low. MgO's was about 3 eV too low, and that of an oxide of Al and Ti 1.5 eV too high. So a change in the barrier for electrons between insulators was no better than predicting none.", "caveats": ["By our own rule, a cell is partly crystallised if its cations' strongest Bragg peak is over half a perfect crystal's. Glassy ones have 0.15 to 0.4 of it, and some lie between.", "The hybrid's gaps of these glasses can miss those of real films by about 2 eV either way. Silica's is 9.9 eV against a measured 8.9 (Afanas'ev and Stesmans, 2000), and MgO's barriers on GaN are 2.3 eV for holes and 0.1 for electrons, against a measured 1.2 and 2.8 (Supardan and colleagues, 2019)."], "quench_ps": 13.8, "partly_crystallised": false, "density_g_cm3": 4.357, "optical_permittivity_zz": 3.242, "gap_ev": {"r2scan": 4.17, "hse06": 5.254, "dielectric_dependent_pbe0": 6.572, "dielectric_dependent_pbe0_with_vibrations": 5.767}, "cations": {"Ba": {"anions_around": 6.556, "median_bond_angstrom": 2.75}, "Nb": {"anions_around": 4.778, "median_bond_angstrom": 1.887}}, "largest_force_left_ev_angstrom": 0.033, "structure_from_learned_potential": {"lattice_angstrom": [[12.522, 0.0, 0.0], [0.0, 12.522, 0.0], [0.0, 0.0, 12.522]], "sites_fractional": [["Nb", 0.4147, 0.2999, 0.4292], ["Nb", 0.2557, 0.5994, 0.107], ["O", 0.5762, 0.3061, 0.9138], ["Ba", 0.4158, 0.4388, 0.9271], ["Ba", 0.0224, 0.485, 0.9453], ["O", 0.0844, 0.8736, 0.8456], ["Nb", 0.4827, 0.5589, 0.4305], ["Ba", 0.6763, 0.9753, 0.7198], ["O", 0.494, 0.9144, 0.789], ["O", 0.3154, 0.7307, 0.1341], ["Nb", 0.5126, 0.8067, 0.91], ["O", 0.5147, 0.3158, 0.5431], ["O", 0.2199, 0.0512, 0.8819], ["Ba", 0.8445, 0.1432, 0.0299], ["O", 0.8801, 0.8864, 0.4473], ["O", 0.2853, 0.9021, 0.7139], ["O", 0.6755, 0.8054, 0.3259], ["Nb", 0.9876, 0.0213, 0.5323], ["O", 0.3554, 0.193, 0.5187], ["O", 0.9424, 0.0076, 0.8806], ["Ba", 0.2411, 0.7287, 0.8167], ["Nb", 0.9781, 0.4723, 0.6567], ["O", 0.0373, 0.8857, 0.6235], ["O", 0.3727, 0.4482, 0.439], ["O", 0.3046, 0.8759, 0.3216], ["O", 0.5769, 0.1694, 0.6963], ["O", 0.5863, 0.5151, 0.3368], ["O", 0.4541, 0.675, 0.8935], ["Ba", 0.3159, 0.9376, 0.1145], ["O", 0.1031, 0.7735, 0.3069], ["Nb", 0.1582, 0.2467, 0.0477], ["O", 0.6733, 0.4958, 0.8166], ["Ba", 0.624, 0.3486, 0.1765], ["O", 0.4349, 0.0703, 0.2167], ["Ba", 0.5256, 0.6631, 0.1701], ["Nb", 0.4469, 0.2205, 0.6561], ["Nb", 0.8905, 0.2178, 0.342], ["Nb", 0.0308, 0.6642, 0.2264], ["O", 0.8558, 0.8129, 0.7707], ["Ba", 0.8073, 0.4774, 0.4143], ["O", 0.7619, 0.2837, 0.3146], ["O", 0.6327, 0.156, 0.0889], ["Nb", 0.733, 0.498, 0.9515], ["Nb", 0.7552, 0.8031, 0.4507], ["Ba", 0.97, 0.9435, 0.2481], ["Nb", 0.9557, 0.9118, 0.7493], ["O", 0.9746, 0.569, 0.3215], ["O", 0.5384, 0.8395, 0.0551], ["O", 0.0316, 0.3763, 0.7581], ["O", 0.4475, 0.0846, 0.9214], ["O", 0.6914, 0.1158, 0.8794], ["O", 0.3588, 0.1006, 0.7028], ["O", 0.096, 0.3531, 0.1213], ["O", 0.9815, 0.6043, 0.719], ["O", 0.412, 0.6708, 0.3572], ["O", 0.0868, 0.602, 0.1009], ["Nb", 0.2622, 0.7393, 0.3439], ["Ba", 0.0237, 0.7104, 0.5123], ["O", 0.8087, 0.371, 0.9657], ["O", 0.8392, 0.5992, 0.9523], ["Nb", 0.381, 0.2038, 0.2059], ["O", 0.2354, 0.5771, 0.9591], ["O", 0.3848, 0.3199, 0.7401], ["O", 0.0813, 0.982, 0.4279], ["O", 0.8883, 0.1111, 0.4515], ["O", 0.9232, 0.7465, 0.175], ["O", 0.3711, 0.5127, 0.1262], ["O", 0.2056, 0.602, 0.2675], ["O", 0.6761, 0.8375, 0.5683], ["O", 0.8352, 0.441, 0.6208], ["O", 0.8077, 0.9671, 0.1174], ["O", 0.103, 0.9441, 0.0681], ["O", 0.3478, 0.871, 0.9214], ["O", 0.0568, 0.1584, 0.9767], ["O", 0.2248, 0.316, 0.9395], ["O", 0.4996, 0.2559, 0.3163], ["O", 0.5468, 0.5959, 0.5513], ["Ba", 0.6319, 0.9735, 0.2029], ["Ba", 0.2628, 0.9764, 0.5207], ["O", 0.4386, 0.28, 0.0974], ["O", 0.6518, 0.7903, 0.8616], ["O", 0.0807, 0.106, 0.6046], ["O", 0.9677, 0.3297, 0.3906], ["Ba", 0.7208, 0.6555, 0.694], ["O", 0.6309, 0.5211, 0.0591], ["Ba", 0.1426, 0.4204, 0.3506], ["Ba", 0.7254, 0.3046, 0.7536], ["Nb", 0.089, 0.9991, 0.9368], ["Ba", 0.1787, 0.2301, 0.7498], ["O", 0.2486, 0.1577, 0.1326], ["O", 0.8092, 0.6696, 0.4912], ["O", 0.297, 0.272, 0.3212], ["O", 0.2332, 0.7389, 0.4845], ["Ba", 0.8239, 0.809, 0.9946], ["O", 0.0587, 0.4925, 0.5353], ["O", 0.9455, 0.1592, 0.2204], ["Nb", 0.3579, 0.9828, 0.812], ["Nb", 0.5725, 0.1646, 0.9529], ["O", 0.881, 0.0138, 0.6663]]}, "structure_after_r2scan": {"lattice_angstrom": [[12.334, 0.032, -0.274], [0.032, 12.7, -0.215], [-0.274, -0.215, 12.545]], "sites_fractional": [["Nb", 0.4192, 0.2958, 0.4345], ["Nb", 0.264, 0.5994, 0.107], ["O", 0.5716, 0.3074, 0.92], ["Ba", 0.418, 0.448, 0.9199], ["Ba", 0.0318, 0.4798, 0.9367], ["O", 0.0789, 0.8711, 0.8469], ["Nb", 0.4833, 0.5563, 0.4303], ["Ba", 0.6693, 0.9736, 0.7249], ["O", 0.4889, 0.9069, 0.7887], ["O", 0.3205, 0.7305, 0.1412], ["Nb", 0.5082, 0.8035, 0.9097], ["O", 0.5128, 0.3129, 0.5576], ["O", 0.2168, 0.0465, 0.8821], ["Ba", 0.8464, 0.1451, 0.0344], ["O", 0.8644, 0.8912, 0.4442], ["O", 0.2759, 0.8966, 0.712], ["O", 0.6625, 0.804, 0.3182], ["Nb", 0.9758, 0.0184, 0.5337], ["O", 0.3561, 0.1876, 0.5161], ["O", 0.9367, 0.0083, 0.8747], ["Ba", 0.2272, 0.7209, 0.8091], ["Nb", 0.992, 0.4914, 0.6622], ["O", 0.0324, 0.8816, 0.6238], ["O", 0.3767, 0.444, 0.4366], ["O", 0.3053, 0.876, 0.3232], ["O", 0.5728, 0.1646, 0.7009], ["O", 0.5926, 0.5141, 0.3443], ["O", 0.4518, 0.673, 0.8844], ["Ba", 0.3177, 0.9332, 0.1161], ["O", 0.1046, 0.7711, 0.2991], ["Nb", 0.1583, 0.2469, 0.0509], ["O", 0.6586, 0.4974, 0.8241], ["Ba", 0.6178, 0.3566, 0.1805], ["O", 0.4419, 0.0675, 0.2163], ["Ba", 0.5423, 0.6712, 0.1812], ["Nb", 0.4389, 0.2128, 0.659], ["Nb", 0.8951, 0.2196, 0.347], ["Nb", 0.0319, 0.6603, 0.2157], ["O", 0.8505, 0.8086, 0.761], ["Ba", 0.8228, 0.4829, 0.4204], ["O", 0.7696, 0.2921, 0.3134], ["O", 0.6356, 0.1603, 0.0914], ["Nb", 0.7378, 0.501, 0.9529], ["Nb", 0.7415, 0.8057, 0.4483], ["Ba", 0.9731, 0.9413, 0.2434], ["Nb", 0.9509, 0.9071, 0.7454], ["O", 0.9758, 0.568, 0.3075], ["O", 0.5376, 0.8359, 0.0565], ["O", 0.0402, 0.3759, 0.738], ["O", 0.4499, 0.0822, 0.9189], ["O", 0.6921, 0.1211, 0.8821], ["O", 0.3527, 0.0931, 0.7024], ["O", 0.0957, 0.349, 0.1298], ["O", 0.0364, 0.6036, 0.7505], ["O", 0.4156, 0.6686, 0.3574], ["O", 0.0909, 0.6004, 0.0914], ["Nb", 0.2673, 0.7402, 0.3405], ["Ba", 0.0225, 0.7248, 0.4925], ["O", 0.8157, 0.3751, 0.9513], ["O", 0.8444, 0.6, 0.9452], ["Nb", 0.3837, 0.1988, 0.2094], ["O", 0.2432, 0.5775, 0.9582], ["O", 0.3759, 0.3127, 0.7426], ["O", 0.069, 0.9671, 0.4335], ["O", 0.883, 0.115, 0.4526], ["O", 0.9217, 0.7428, 0.1658], ["O", 0.3834, 0.5157, 0.1258], ["O", 0.209, 0.6005, 0.2626], ["O", 0.6608, 0.8421, 0.5622], ["O", 0.8407, 0.4809, 0.6399], ["O", 0.8112, 0.9676, 0.1097], ["O", 0.0997, 0.9479, 0.0674], ["O", 0.3469, 0.8696, 0.9207], ["O", 0.0551, 0.1586, 0.9755], ["O", 0.2175, 0.3191, 0.9453], ["O", 0.5064, 0.2535, 0.3249], ["O", 0.5425, 0.5946, 0.5568], ["Ba", 0.6378, 0.9775, 0.1978], ["Ba", 0.2594, 0.9761, 0.522], ["O", 0.4348, 0.2763, 0.1049], ["O", 0.6498, 0.7897, 0.8634], ["O", 0.0762, 0.0998, 0.6066], ["O", 0.9795, 0.3263, 0.4021], ["Ba", 0.7036, 0.6542, 0.6942], ["O", 0.6495, 0.5248, 0.0697], ["Ba", 0.1469, 0.423, 0.3477], ["Ba", 0.7166, 0.3092, 0.7566], ["Nb", 0.0851, 0.9996, 0.9359], ["Ba", 0.1745, 0.2219, 0.7554], ["O", 0.2485, 0.1534, 0.1325], ["O", 0.8031, 0.6769, 0.4859], ["O", 0.2987, 0.2673, 0.3233], ["O", 0.2366, 0.7413, 0.4792], ["Ba", 0.8294, 0.808, 0.9849], ["O", 0.0461, 0.5145, 0.53], ["O", 0.9493, 0.1553, 0.2284], ["Nb", 0.3528, 0.9769, 0.8113], ["Nb", 0.5721, 0.1673, 0.9542], ["O", 0.8737, 0.009, 0.6617]]}, "run_times": ["r²SCAN and HSE06 on the channel's crystal in our DFT code (4 atoms): 11 s on 16 vCPUs (Intel Xeon).", "melt and quench of the insulator on the channel with PET-MAD, 10 runs (276 atoms): 1,013 to 7,109 s each on 16 vCPUs (AMD EPYC).", "r²SCAN relaxation of the stack in our DFT code, 10 runs (366 atoms): 547 to 914 s each on 16 vCPUs (AMD EPYC).", "melt, quench and vibrations of the glass with PET-MAD, on its energy's gradient, 6 runs (99 atoms): 1,965 to 2,122 s each on 4 vCPUs (Intel Xeon).", "r²SCAN relaxation of the glass in our DFT code, 6 runs (99 atoms): 332 to 1,158 s each on 16 vCPUs (AMD EPYC, Intel Xeon).", "levels of the glass in our DFT code, once with HSE06 and twice with dielectric-dependent PBE0, 6 runs (99 atoms): 512 to 792 s each on 16 vCPUs (Intel Xeon)."]}